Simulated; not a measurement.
{"formula": "CaMgSi2O6", "space_group": "C2/c", "property": "large polarons", "method": {"name": "r²SCAN, by Fröhlich's model and Feynman's solution of it, from the band masses, the Born charges and the vibrations at Γ", "program": "dft", "known_error": "In our tests on six simple semiconductors and halides, the electrons' coupling lay within 20% of the value that follows from measurements in five (listed by Devreese, arXiv:cond-mat/0004497) and was half of it in CuCl (whose measured phonon we took from memory), and holes, edges of d or f bands and compounds of Pb, Bi or Po weren't tested."}, "notes": ["Masses are in electron masses, at the polar phonons' energy from each band edge, and α is the Fröhlich coupling. The model leaves out short-range forces, which can trap a carrier whatever its α.", "Here k is in the reciprocal vectors of the cell that is given.", "The remaining notes are on the crystal's structure and ground state.", "The gap in r²SCAN is typically 20 to 30% too narrow, by our tests."], "caution": "Some of these results are doubtful; see the notes after them.", "structure": {"cell": {"a": 10.012, "b": 9.699, "c": 5.505, "beta": 110.84}, "sites": [["Ca", "4e", 0, 0.107, 0.25], ["Mg", "4e", 0, 0.7601, 0.25], ["Si", "8f", 0.1996, 0.417, 0.1987], ["O", "8f", 0.1143, 0.2751, 0.1114], ["O", "8f", 0.1272, 0.096, 0.6861], ["O", "8f", 0.1547, 0.4882, 0.4315]], "relaxed_in": "r²SCAN", "starting_structure": "a calculated one from the Materials Project"}, "values": {"electron_frohlich_coupling": 2.36, "electron_polaron_binding_meV": 170, "electron_polaron_mass_m_e": 0.77, "hole_frohlich_coupling": null, "hole_polaron_binding_meV": null, "hole_polaron_mass_m_e": null, "mean_longitudinal_polar_phonon_meV": 70}, "ground_state": {"method": "r²SCAN", "program": "dft", "energy_above_hull_meV_per_atom": 80, "magnetic_order": "none"}, "notes_on_the_results": {"notes": ["ε∞ is 2.64 and ε₀ is 6.64, and 1/ε∞ − 1/ε₀, as a mean over directions, is 0.227. The longitudinal polar modes that screen most lie between 34 and 137 meV. One mean stands for them only roughly.", "Electrons, at Γ: the conductivity mass is 0.49, and α uses ⟨√m⟩² = 0.49. Summed over the polar modes, α is 2.36, and with a mean phonon of 70 meV the length √(ħ/2mω) is 10.6 Å. The polaron is bound by 170 meV, and its mass is 0.77.", "Holes, at Γ: the conductivity mass is 4.3, and α uses ⟨√m⟩² = 6.2. Summed over the polar modes, α is 8.59, and with a mean phonon of 68 meV the length √(ħ/2mω) is 3.0 Å. The polaron is bound by 732 meV, and its mass is 1600. With the band's anisotropy, the coupling is taken to add to the polaron's mass as α = 12.75 would in a round band. By direction and band, the masses run from about 1.4 to 16 or more, so one mass stands for them only roughly. The polaron's binding and mass are unsure, since so strongly coupled a carrier may well trap itself and hop, which a large polaron's model doesn't describe. None of these numbers for the holes counts as a value, since in r²SCAN another valley at a point near k = (0.24, 0, 0.42), or a flat stretch of the band, lies within 0.05 eV of their edge, and the model leaves that out.", "The remaining notes are on the crystal's structure and ground state.", "The crystal lies 80 meV per atom above another structure of this formula, a measured one (COD 1000007) in space group C2/c too but with its atoms arranged differently."]}, "run_times": {"this_property": ["r²SCAN DFPT Γ-point phonons, permittivity and Born charges with their ground state (20 atoms, 36 k-points, further k-points of its own for the field's response): 26 s on 16 vCPUs (AMD EPYC).", "r²SCAN single point with band energies (20 atoms, 36 k-points, bands at 105 k-points): 9 s on 16 vCPUs (AMD EPYC).", "r²SCAN single point with band energies, 3 runs (20 atoms, 36 k-points, bands at 17 k-points): 7 to 11 s each on 4 vCPUs, summing to 26 s.", "Together these used 11 vCPU-minutes."]}}